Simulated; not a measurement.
{"formula": "Nb2V2W", "space_group": "Cmcm", "property": "electric field gradients and quadrupole couplings", "method": {"name": "r²SCAN", "program": "dft", "known_error": "In our tests on 74 crystals, none a known magnet or with a U, 83 quadrupole couplings lay typically 10% from the measured ones, but small ones can be far off, and in four salts with nearly degenerate d orbitals Fe's Mössbauer splittings were mostly 1.6 to 3 times too large."}, "notes": ["The gradients are for atoms at rest. Vzz is the tensor's principal value of largest size. A coupling is the size of eQVzz/h, for the isotope's tabulated quadrupole moment Q (Stone, IAEA, INDC(NDS)-0833, 2021). A site's number counts its element's sites in the structure's order.", "Spin–orbit coupling is left out, which can move the gradients at and beside W. In our tests it moved some heavy elements' by next to nothing, and Bi's in Bi₂Se₃ by over half.", "We haven't compared a gradient at W with measurement, so the known error doesn't cover it.", "The gradients are those of the magnetic state, whose order, uneven filling of the orbitals or slight distortion can give a site a gradient or an asymmetry that the structure's symmetry forbids. Where it makes a site's atoms differ, the largest is given. An NQR line leaves out the hyperfine field of that order, which would split it."], "caution": "Some of these results are doubtful; see the notes after them.", "structure": {"cell": {"a": 3.188, "b": 22.008, "c": 4.486}, "sites": [["Nb", "4c", 0, 0.1414, 0.25], ["Nb", "4c", 0, 0.752, 0.25], ["V", "4c", 0, 0.5425, 0.25], ["V", "4c", 0, 0.9553, 0.25], ["W", "4c", 0, 0.3592, 0.25]], "relaxed_in": "r²SCAN", "starting_structure": "a calculated one from the Alexandria database"}, "values": {"sites": {"Nb1": {"Vzz_1e21_V_per_m2": -4.69, "asymmetry": 0.62, "Vzz_axis": "along c", "isotope": "93Nb", "quadrupole_coupling_size_MHz": 36.3, "highest_NQR_line_MHz": 5.85}, "Nb2": {"Vzz_1e21_V_per_m2": -6.01, "asymmetry": 0.8, "Vzz_axis": "along b", "isotope": "93Nb", "quadrupole_coupling_size_MHz": 46.5, "highest_NQR_line_MHz": 7.34}, "V1": {"Vzz_1e21_V_per_m2": -1.62, "asymmetry": 0.39, "isotope": "51V", "quadrupole_coupling_size_MHz": 2.03, "highest_NQR_line_MHz": 0.428}, "V2": {"Vzz_1e21_V_per_m2": -0.31, "asymmetry": 0.71, "isotope": "51V", "quadrupole_coupling_size_MHz": 0.391, "highest_NQR_line_MHz": 0.079}, "W": {"Vzz_1e21_V_per_m2": -4.2, "asymmetry": 0.87}}}, "ground_state": {"method": "r²SCAN", "program": "dft", "energy_above_hull_meV_per_atom": 83, "magnetic_order": "antiferromagnetic"}, "notes_on_the_results": {"notes": ["By Löwdin's projections, Nb1's d orbitals hold 4.44 electrons, and dxy + dx²−y² − (dxz + dyz)/2 − dz² is −0.03, with z along the axis of Vzz; Nb2's d orbitals hold 4.41 electrons, and dxy + dx²−y² − (dxz + dyz)/2 − dz² is +0.09, with z along the axis of Vzz. These counts move charge from anions to cations, so they compare only between sites with like neighbours, and to about 0.03 electron. A positive imbalance makes Vzz more positive, but uneven p orbitals, which aren't counted, often outweigh it.", "At V1, V2 and W, a coarser mesh of k-points may change the gradient by up to a quarter, or by 0.04 × 10²¹ V/m² where it is small.", "Where the asymmetry is near 1, Vzz's sign and axis say little.", "The remaining notes are on the crystal's structure and ground state.", "Only some starts reach its moments, and DFT often gives such a metal moments that the real one lacks, so this one's may not be real.", "In its magnetic order, a distortion shifts atoms by up to 0.01 Å, which is averaged out in the structure that is given."]}, "run_times": {"this_property": ["r²SCAN single point with electric field gradients, 2 runs (20 atoms, spin-polarised): 3.3 min (288 k-points) and 5.4 min (648 k-points) on 16 vCPUs (AMD EPYC).", "r²SCAN single point (20 atoms, 400 k-points, spin-polarised): 3.4 min on 16 vCPUs (AMD EPYC).", "Together these used 3.2 vCPU-hours."]}}